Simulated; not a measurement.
{"formula": "BaCuO2", "space_group": "P4/mmm", "property": "a calculation that gave no result", "of": {"calculation": "magnetocrystalline anisotropy", "settings": {"functional": "r2SCAN", "self-consistent": true}}, "method": {"name": "magnetocrystalline anisotropy, for the crystal as relaxed in r²SCAN+U (U = 3 eV on Cu)", "program": "dft"}, "notes": ["The remaining notes are on the crystal's structure and ground state.", "In our tests on ten oxides and oxychlorides of divalent Cu, the gap in r²SCAN with a U missed measured ones by 0.4 eV on average, and was from 1.0 too narrow to 0.4 too wide.", "r²SCAN+U can choose the wrong magnetic order, or give one to a crystal that really has none."], "structure": {"cell": {"a": 3.986, "c": 3.812}, "sites": [["Ba", "1a", 0, 0, 0], ["Cu", "1d", 0.5, 0.5, 0.5], ["O", "2e", 0, 0.5, 0.5]], "relaxed_in": "r²SCAN+U (U = 3 eV on Cu)", "starting_structure": "a calculated one from the Alexandria database"}, "ground_state": {"method": "r²SCAN+U", "program": "dft", "energy_above_hull_meV_per_atom": 65, "magnetic_order": "antiferromagnetic"}, "notes_on_the_results": {"notes": ["The anisotropy is not settled, since with spin–orbit coupling it is left with under 0.1 eV of gap. The finest k-mesh has 125 points, with a smearing of 0.05 eV.", "The remaining notes are on the crystal's structure and ground state.", "The crystal lies 65 meV per atom above another structure of this formula, one from the Materials Project in space group Cmcm."]}, "run_times": {"this_calculation": ["r²SCAN single point with force-theorem magnetic anisotropy, stopped by an error (8 atoms, 5×5×5 k-mesh, spin-polarised): 18 s on 16 vCPUs (Intel Xeon).", "r²SCAN single point (8 atoms, 5×5×5 k-mesh, spin-polarised): 25 s on 4 vCPUs (Intel Xeon).", "pymatgen, Ewald sums of magnetic dipoles: 1 s on 4 vCPUs (Intel Xeon).", "r²SCAN+SOC single point, 3 runs (8 atoms, 5×5×5 k-mesh): 83 s to 1.9 min each on 4 vCPUs (Intel Xeon), summing to 5.1 min.", "r²SCAN+SOC single point (8 atoms, 432 k-points): 41 s on 16 vCPUs (AMD EPYC).", "Together these used 38 vCPU-minutes."]}}